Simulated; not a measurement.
{"formula": "Cr2FeC2", "space_group": "Cmcm", "property": "magnetic moments under pressure", "method": {"name": "r²SCAN, from cells of slightly less and more volume with the shape and atoms relaxed, at 0 K", "program": "dft", "known_error": "In our tests of r²SCAN on three strongly magnetic metals, the net moment's fall with pressure was within 12% of the measured one in two of them, but three times too small in YFe₂, and in 29 crystals whose d ln m/d ln V was 1 or more, another meta-GGA found no magnetic order in half, and typically differed by a factor of two in the rest."}, "notes": ["r²SCAN can give V, Cr or Mn moments that are too large, or that the real metal lacks, and may then make it far too soft. In one test, on ten metals in which a third or more of the atoms were of those elements and had at least 1 μB, three bulk moduli were 24 to 43% below the measured ones, and the rest within 18%.", "The remaining notes are on the crystal's structure and ground state.", "r²SCAN puts the magnetic metals Cr, Fe and Co too low in energy beside many of their compounds, so one that has been made can seem unstable, most of all where that element is among its competing phases.", "r²SCAN can give a metal moments that are too large, or that the real one lacks, and can choose the wrong order."], "values": {"log_moment_slope_with_log_volume": 3.22, "hydrostatic_bulk_modulus_GPa": 198}, "structure": {"cell": {"a": 2.778, "b": 9.083, "c": 7.133}, "sites": [["Cr", "8f", 0, 0.3582, 0.0725], ["Fe", "4c", 0, 0.0969, 0.25], ["C", "4a", 0, 0, 0], ["C", "4c", 0, 0.7483, 0.25]], "relaxed_in": "r²SCAN", "starting_structure": "a calculated one from the Alexandria database"}, "ground_state": {"method": "r²SCAN", "program": "dft", "energy_above_hull_meV_per_atom": 149, "magnetic_order": "antiferromagnetic"}, "notes_on_the_results": {"notes": ["With 2% less and more volume (steps of 0.02 in ln V), and the shape and atoms relaxed, in the same magnetic order, the pressure changes by +4.05 and −3.87 GPa, which is a bulk modulus of 198 GPa. Each 1% of volume changes a by 0.17%, b by 0.32% and c by 0.51%.", "The integral of the spin density's size, which is 1.09 μB per atom, changes by −7.44% when squeezed and by +5.44% when stretched, so d ln m/d ln V is 3.22."]}, "run_times": {"this_property": ["r²SCAN relaxation in a fixed cell, 6 runs (20 atoms, 480 k-points, spin-polarised): from 45 s (3 steps) to 1.9 min (4 steps) on 16 vCPUs (Intel Xeon), summing to 7.8 min."]}}